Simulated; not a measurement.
{"formula": "AgHgBrF2", "space_group": "P2_1/m", "property": "spin–orbit splittings at the band edges", "method": {"name": "r²SCAN with spin–orbit coupling", "program": "dft", "known_error": "In our tests on 11 semiconductors with no atom heavier than tellurium, r²SCAN's split-off energies were typically 5% under the measured ones (in Carrier and Wei, arXiv:cond-mat/0403409), while its gaps are usually too narrow, and its spin splittings have had only one test against measurement (Sakano et al., arXiv:1205.3005)."}, "notes": ["The bands, and so the gap, were made self-consistent with spin–orbit coupling, with no atom moved.", "The crystal has an inversion, which with time reversal keeps every level twofold, so no band's spins are split.", "Coordinates of k are in the reciprocal axes of the conventional cell.", "The remaining notes are on the crystal's structure and ground state.", "r²SCAN+rVV10 puts Cu's and Ag's filled d levels too high, so such a compound's gap is typically 1 to 2 eV too narrow, and can close."], "values": {"r²SCAN_gap_without_the_coupling_eV": 0.71, "r²SCAN_gap_with_the_coupling_eV": 0.67, "valence_top_at": "zone-boundary point k = (0.5, 0, 0)", "conduction_bottom_at": "Γ", "valence_spin_splitting_meV": 0, "valence_spin_splitting_coefficient_α_eV_Å": 0, "conduction_spin_splitting_meV": 0, "conduction_spin_splitting_coefficient_α_eV_Å": 0}, "structure": {"cell": {"a": 6.101, "b": 4.205, "c": 7.629, "beta": 105.5}, "sites": [["Ag", "2e", 0.2341, 0.25, 0.4401], ["Hg", "2e", 0.1919, 0.25, 0.9036], ["Br", "2e", 0.5327, 0.25, 0.7737], ["F", "2e", 0.0097, 0.25, 0.1172], ["F", "2e", 0.9448, 0.25, 0.6164]], "relaxed_in": "r²SCAN+rVV10", "starting_structure": "a calculated one from the Alexandria database"}, "ground_state": {"method": "r²SCAN+rVV10", "program": "dft", "energy_above_hull_meV_per_atom": 52, "magnetic_order": "none"}, "notes_on_the_results": {"notes": ["Without the coupling, neither edge is a threefold level that lies clear of the other bands, so no split-off energy is given."]}, "run_times": {"this_property": ["r²SCAN single point, 2 runs (10 atoms): 9 s (48 k-points) and 20 s (200 k-points) on 4 vCPUs (Intel Xeon).", "r²SCAN single point with band energies (10 atoms, 120 k-points, bands at 217 k-points): 7 s on 16 vCPUs (AMD EPYC).", "r²SCAN single point with band energies, 2 runs (10 atoms, 120 k-points): 19 s (bands at 26 k-points) and 20 s (bands at 15 k-points) on 4 vCPUs (Intel Xeon).", "r²SCAN+SOC single point with band energies (10 atoms, 80 k-points, with a search for the band edges over many further k-points): 19 s on 16 vCPUs (Intel Xeon).", "Together these used 11 vCPU-minutes."]}}